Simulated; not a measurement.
{"formula": "Cs2MnTe2", "space_group": "Ibam", "property": "magnetocrystalline anisotropy and orbital moments", "method": {"name": "r²SCAN with spin–orbit coupling, in the projected form, by second variation", "program": "dft", "known_error": "On insulators with first-row d³ or high-spin d⁵ ions in our tests, it missed the measured anisotropy by up to 0.35 meV per magnetic atom. On eight of those in the DFT code, second variation missed by up to 0.13 meV, which was half of that crystal's measured value, and gave the wrong sign for one with a tiny anisotropy. r²SCAN has no unique form for spins that can tilt. On 60 random magnets with small cells, in the DFT code but with older PAW data and coarser k-meshes, the spin–orbit part in its multicollinear form, which we trust less, differed from the projected form's by a median of 21%, and had the other sign for 6. In the projected form, second variation came within 10% of self-consistent runs for 56 of the 58 of those that had both."}, "notes": ["The anisotropy is for 0 K, and includes the dipolar energy. We haven't tested the orbital moments against measurements.", "The remaining notes are on the crystal's structure and ground state.", "Without a U, the gap in r²SCAN+rVV10 of a compound with moments on an open d shell can be several times too narrow.", "With spin–orbit coupling a gap in r²SCAN+rVV10 is usually too narrow, so it needn't be nearer the real one than the gap without.", "r²SCAN+rVV10 can choose the wrong magnetic order, or give one to a crystal that really has none."], "values": {"anisotropy_constant_MJ_per_m3": 0.045, "anisotropy_energy_meV_per_magnetic_atom": 0.06, "easy_axis": "a", "hard_axis": "c", "direction_is_clear_of_the_known_error": false, "orbital_moments_μB": {"spins along a": {"Mn": 0.032}, "spins along b": {"Mn": 0.031}}}, "structure": {"cell": {"a": 7.918, "b": 15.237, "c": 7.089}, "sites": [["Cs", "8j", 0.1684, 0.3541, 0], ["Mn", "4a", 0, 0, 0.25], ["Te", "8j", 0.1826, 0.1002, 0]], "relaxed_in": "r²SCAN+rVV10", "starting_structure": "a measured one from the Crystallography Open Database"}, "ground_state": {"method": "r²SCAN+rVV10", "program": "dft", "energy_above_hull_meV_per_atom": 0, "magnetic_order": "antiferromagnetic"}, "notes_on_the_results": {"notes": ["In the calculated order, spins are opposed in all of the Mn–Mn pairs at 3.54 Å. The real crystal's pattern can be another.", "Spin–orbit coupling is added to the collinear state by second variation. In r²SCAN the spin moments within atomic spheres are Mn ±4.33 μB. Without spin–orbit coupling, and on a rough k-mesh, the gap is about 2.5 eV.", "The easiest direction comes out as a. Spins along b cost 0.060 meV per magnetic atom more, and along c, the hardest, 0.308. The barrier between the first two is K = 0.045 MJ/m³. In our tests on insulators semilocal functionals have missed by as much as this K, so which direction is easiest is in some doubt.", "In meV per magnetic atom, the energy along b less that along a is made of +0.059 from spin–orbit coupling in second variation and +0.001 from the dipolar fields between the atoms (without a sample's shape). Half the change in each element's spin–orbit energy is Cs −0.005, Mn +0.017, Te +0.046. That splits what two elements cause together equally between them, and would add up to the first part if second order were exact.", "Orbital moments are means over a site's atoms, projected on orthogonalised (Löwdin) atomic orbitals, in second variation, and positive where parallel to the atom's spin.", "The dipolar part is summed over the spin density of the run without spin–orbit coupling. It leaves out each atom's field on itself, taking an atom to be all the points that lie nearest to it. With touching spheres as the atoms, it would be +0.002 meV per magnetic atom, in place of +0.001.", "In its projected form, r²SCAN sees the spin density only along the direction that is being tested, so a tilt of the spins away from that direction has no exchange field.", "The finest k-mesh has 256 points, with a smearing of 0.05 eV. The directions are compared by their free energies at that smearing. The PAW data and the cutoff, of 528 eV, are the defaults of the DFT code."]}, "run_times": {"this_property": ["r²SCAN single point (10 atoms, 32 k-points, spin-polarised): 46 s on 4 vCPUs (Intel Xeon).", "NumPy and SciPy, dipolar sum over the spin density: 19 s on 4 vCPUs (Intel Xeon).", "r²SCAN single point with force-theorem magnetic anisotropy, continued from the converged state, 2 runs (10 atoms, 32 k-points, spin-polarised): 2.3 min and 6.1 min (256-point k-mesh for the non-self-consistent bands) on 4 vCPUs (Intel Xeon).", "Together these used 38 vCPU-minutes."]}}